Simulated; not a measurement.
{"material": "amorphous Zr₇₇P₂₃", "nominal_atomic_percent": {"P": 23.0, "Zr": 77.0}, "how_its_cells_were_made": "The learned potential PET-MAD-S 1.6 cooled 6 melts of about 100 atoms (starting temperature 2500 to 2700 K) at 27 to 30 K/ps, with its pressure corrected to DFT's, to 45% of their starting temperature, and then to 300 K in a few ps. VASP, in r²SCAN at one k-point, without spin, then relaxed each glass's atoms and volume at 0 K. So fast a quench leaves more disorder than a real glass has, and the composition may really crystallise or unmix.", "cell": "Number 6 of 6. One cell's values scatter about the glass's.", "atoms_in_the_cell": {"P": 24, "Zr": 79}, "structure": {"method": "A learned potential's quench, relaxed in r²SCAN by VASP.", "cubic_cell_side_angstrom": 12.848, "positions_angstrom": {"P": [[11.76, 3.94, 3.01], [12.23, 8.31, 1.01], [1.92, 6.66, 7.68], [9.19, 10.51, 12.69], [8.03, 11.01, 3.54], [8.58, 4.36, 10.43], [11.12, 0.82, 0.59], [4.37, 8.1, 9.69], [2.57, 2.79, 4.54], [2.95, 12.16, 1.76], [0.37, 12.44, 5.4], [11.96, 8.54, 8.98], [8.91, 7.14, 1.89], [8.26, 12.84, 6.7], [11.01, 9.4, 5.07], [6.19, 4.23, 3.09], [12.12, 3.46, 7.15], [5.56, 7.49, 0.5], [4.75, 3.73, 6.58], [3.71, 10.27, 4.95], [4.58, 12.28, 8.08], [7.48, 1.25, 12.13], [7.69, 9.06, 8.32], [1.68, 10.16, 11.53]], "Zr": [[5.15, 9.48, 7.5], [5.63, 12.01, 5.66], [5.07, 2.06, 4.23], [9.41, 5.03, 7.62], [0.1, 12.67, 2.36], [7.2, 2.43, 1.66], [9.96, 8.11, 12.54], [2.37, 11.23, 6.99], [10.8, 3.05, 9.48], [10.59, 12.27, 4.84], [4.13, 10.77, 10.27], [9.66, 3.0, 12.52], [7.81, 0.93, 4.26], [8.5, 10.25, 6.09], [3.94, 3.47, 9.1], [4.57, 10.34, 0.48], [10.21, 12.49, 8.42], [3.09, 1.46, 6.85], [8.18, 1.75, 9.52], [1.04, 3.06, 9.33], [6.86, 11.57, 11.93], [6.23, 1.6, 7.16], [0.23, 7.61, 3.37], [5.22, 0.94, 10.22], [2.92, 7.86, 5.53], [0.06, 7.99, 11.37], [7.25, 4.16, 5.43], [6.24, 3.48, 11.59], [10.53, 9.77, 2.45], [4.15, 5.22, 4.38], [11.32, 5.08, 5.2], [2.24, 5.83, 10.22], [4.91, 0.8, 0.36], [2.86, 3.07, 11.92], [10.26, 6.43, 10.33], [2.24, 0.26, 9.43], [11.83, 11.01, 12.75], [12.42, 5.8, 8.58], [12.09, 10.57, 7.17], [12.44, 4.69, 11.49], [1.47, 9.83, 1.37], [4.5, 6.24, 7.68], [9.8, 2.25, 6.34], [6.59, 8.83, 11.12], [9.98, 7.95, 7.39], [6.67, 4.14, 8.48], [9.33, 7.44, 4.44], [9.74, 9.84, 9.99], [3.58, 7.88, 2.46], [12.69, 11.23, 9.96], [8.87, 12.5, 1.5], [4.97, 5.9, 11.04], [9.7, 12.72, 11.27], [6.08, 9.21, 4.37], [11.22, 5.8, 1.31], [2.61, 2.04, 2.0], [12.71, 0.82, 7.67], [6.52, 6.73, 2.96], [7.08, 11.58, 8.86], [2.03, 12.76, 12.29], [2.73, 12.82, 4.25], [12.78, 7.7, 6.33], [5.56, 12.0, 2.73], [1.82, 4.43, 6.54], [4.54, 4.93, 1.17], [7.79, 5.91, 12.66], [7.43, 6.68, 9.4], [0.06, 2.14, 4.63], [12.37, 1.18, 11.11], [0.04, 2.85, 0.96], [7.1, 7.16, 6.34], [7.41, 9.31, 1.45], [8.92, 4.64, 3.0], [3.22, 8.12, 12.12], [1.25, 4.89, 3.41], [1.87, 8.87, 8.92], [0.77, 10.08, 4.43], [10.25, 1.91, 2.91], [1.49, 6.17, 0.76]]}}, "density": {"method": "The volume that VASP's r²SCAN gave after the learned potential's quench.", "known_error": "Against 31 measured amorphous metals it was 3% high on average, and its root-mean-square error in a change was 9%.", "g_per_cm3": 6.22}, "resistivity": {"method": "Calculated by the Kubo–Greenwood formula, in r²SCAN without spin, by our plane-wave PAW DFT code, at 500 eV on a shifted 3×3×3 mesh. The formula's delta function is broadened to a half-width of 0.1 eV at 1/e of its height. The conductivity is averaged over the axes. The structure is VASP's relaxed one, with no thermal motion, so the temperature enters only by the Fermi function. Spin–orbit coupling, localisation beyond the cell, and a real sample's impurities, voids and surfaces are left out.", "known_error": "It narrowly missed our bar on 93 measured amorphous metals with under 40% of Mn, Fe and Co. It was about 10% low on average, and the root-mean-square error of the logarithm was 26% (32% among films), against 53% for one constant. By a split made afterwards, the 71 that are based on transition metals give 21% against 28%, with 83% of clearly different pairs in the right order, where our bar is 85%. All ten that measure over 300 µΩ cm came out at 0.4 to 0.7 of that. Only one of the 93 held nitrogen, and none was a boride or phosphide of an early transition metal.", "cautions": ["Some of these results are doubtful; see the notes after them."], "at_300_k_microohm_cm": 184.0, "at_other_broadenings_microohm_cm": {"0.05 eV": 179.0, "0.2 eV": 190.0, "0.4 eV": 178.0}, "notes_on_the_results": {"cautions": ["In this cell, the program found no broadening at which the conductivity is level at 300 K.", "Among the checked alloys that were calculated at 100 to 200 µΩ cm, one constant did as well as this method (22%), so a small difference from another such alloy may not be real."]}}, "density_of_states": {"method": "Our sums over the same levels, in r²SCAN without spin, by our plane-wave PAW DFT code, each broadened by exp(−x²/s²) with s = 0.15 eV, and counting both spins.", "known_error": "It wasn't checked against measurements. A measured Sommerfeld coefficient is larger than the bare one, by the electrons' coupling to vibrations and spins.", "at_the_fermi_level_per_ev_and_atom": 0.82}, "run_times": ["r²SCAN ground state and Kubo–Greenwood sums in our DFT code (103 atoms): 306 s on 16 vCPUs (AMD EPYC)."]}